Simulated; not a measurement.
{"formula": "SbSe2", "space_group": "C2/m", "property": "orbital make-up of the electronic states", "method": {"name": "r²SCAN+rVV10, with Löwdin's projections of the states", "program": "our DFT code", "known_error": "In our tests on 61 crystals, our DFT code and VASP agreed within 0.05 eV on a centre and 1 point on a share nine times in ten, but another choice of orbitals often changes a share by 10 to 60% of itself, and typically moves a centre by 0.1 eV, or by 0.3 for an early metal's d and 0.7 for a metal's p."}, "notes": ["Our DFT code projects the states on free atoms' orbitals, made orthogonal by Löwdin's method, and our own script averages over energy, so counts and shares are approximate.", "A shell's centre is the mean energy of the middle 80% of its filled states, over all its element's atoms, and its marks are the means around their 10% and 90% points. Its count includes its share of the bonds, so a formally empty shell has one too.", "Energies are from the valence-band top, and states are counted down to −17 eV. A shell may have gaps between its marks, so its centre is a mean and needn't be a level. Weight in a distant band can pull a mark far out, and the centre too.", "The shares of the highest filled and the lowest empty state are means over any states that are degenerate with them. Those within 0.3 eV can differ, since a flatter band nearby can outweigh that state.", "The rest of the states lies in shells that aren't named, such as most elements' outer s, or in no orbital, as between the atoms.", "These states are calculated without spin–orbit coupling, which would split Sb 5p and Se 4p.", "The remaining notes are on the crystal's structure and ground state.", "Without spin–orbit coupling, a narrow gap in r²SCAN+rVV10 of a compound of Sb, Te, Hg or Tl can be too wide as well as too narrow."], "caution": "The crystal's structure or ground state is in some doubt; see the notes after the results.", "values": {"filled_shells": {"Sb 5s": {"electrons_per_atom": 1.9, "centre_eV": -8.37, "lower_mark_eV": -12.6, "upper_mark_eV": -1.6}, "Sb 5p": {"electrons_per_atom": 2.5, "centre_eV": null, "lower_mark_eV": null, "upper_mark_eV": -1.5}, "Se 4p": {"electrons_per_atom": 4.3, "centre_eV": -2.74, "lower_mark_eV": -6.2, "upper_mark_eV": -0.7}}, "shares_within_0.3_eV_of_the_valence_band_top_percent": {"Se 4p": 83, "Sb 5s": 9, "Sb 5p": 6, "the rest": 2}, "shares_within_0.3_eV_of_the_conduction_band_bottom_percent": {"Sb 5p": 57, "Se 4p": 24, "Sb 5s": 6, "the rest": 13}, "shares_of_the_highest_filled_state_percent": {"Se 4p": 87, "Sb 5s": 7, "Sb 5p": 4, "the rest": 2}, "shares_of_the_lowest_empty_state_percent": {"Sb 5p": 58, "Se 4p": 19, "Sb 5s": 7, "the rest": 17}}, "structure": {"cell": {"a": 11.286, "b": 4.031, "c": 7.951, "beta": 109.72}, "sites": [["Sb", "4i", 0.1056, 0, 0.3264], ["Se", "4i", 0.3463, 0, 0.3961], ["Se", "4i", 0.389, 0, 0.927]], "relaxed_in": "r²SCAN+rVV10", "starting_structure": "a calculated one from the Alexandria database"}, "ground_state": {"method": "r²SCAN+rVV10", "program": "our DFT code", "energy_above_hull_meV_per_atom": 10, "magnetic_order": "none"}, "notes_on_the_results": {"notes": ["Part of Sb 5p lies far down, among the s bands, which pull its lower mark down to −10.8 eV, and can pull its centre too, which comes out at −3.96 eV, so neither is given as a value.", "The remaining notes are on the crystal's structure and ground state.", "The crystal lies 10 meV per atom above another structure of this formula, one built by analogy with a form of BiSe₂, in space group C2/m too but with its atoms arranged differently."]}, "run_times": {"this_property": ["Our DFT code, r²SCAN+rVV10 single point with density of states (6 atoms, 196 k-points, 1,800-point k-mesh for the density of states): 14 s on 16 vCPUs (AMD EPYC)."]}}